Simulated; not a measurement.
{"formula": "W3Te4Se2", "space_group": "P3m1", "property": "relaxed structure and formation energy", "method": {"name": "r²SCAN+rVV10", "program": "our DFT code", "known_error": "On layered crystals in our tests, it missed measured formation enthalpies by 0.08 eV per atom and volumes by 1.9% on average. Its competing phases and elements may have used any of our builds. Put on one zero, their energies agreed within 0.13 meV per atom in nine of ten, but about one magnetic run in fifty ended in another state."}, "notes": ["A learned potential took the relaxation's first steps, and DFT finished it. No distortion of lower symmetry was looked for, except any that an order of spins or orbitals brings, so the crystal may be unstable against one.", "The values with spin–orbit coupling rest on a further run, with no atom moved. All the others leave it out. In our tests on six compounds, our DFT code and VASP differed by 0.01 eV per atom on average in the coupling's effect on the formation energy.", "The hull is built from a list of measured and predicted phases of these elements, in the same method. Most of those were relaxed by a learned potential and then loosely by DFT, which in a few left the potential's cell as it was.", "In our tests the cohesive energies of 22 transition metals missed by 0.4 eV per atom on average, and a compound carries its elements' errors in proportion.", "A label such as W1 counts that element's sites, in the structure's order.", "The formation energy is relative to bcc W, trigonal Te and trigonal Se.", "Its two gaps alone don't show whether spin–orbit coupling has inverted the bands.", "With spin–orbit coupling a gap in r²SCAN+rVV10 is usually too narrow, unless the bands are inverted, so it needn't be nearer the real one than the gap without."], "caution": "Some of these results are doubtful; see the notes after them.", "values": {"formation_energy_eV_per_atom": -0.22, "energy_above_hull_meV_per_atom": 61, "cohesive_energy_eV_per_atom": 4.73, "band_gap_eV": 0.43, "gap_is_direct": true, "least_direct_gap_eV": 0.43, "density_g_per_cm3": 9.14, "volume_Å3_per_atom": 24.63, "magnetic_order": "none", "formation_energy_with_spin_orbit_eV_per_atom": -0.191, "band_gap_with_spin_orbit_eV": 0.22, "least_direct_gap_with_spin_orbit_eV": 0.22, "dimensions_of_bonding": 2, "is_polar": true, "nearest_neighbours_Å": {"W–Se": 2.56, "W–Te": 2.71}, "neighbours": {"W1 and W3": "6 Te at 2.71 Å and 6 W at 3.45 Å [WTe₆ trigonal prism]", "W2": "6 Se (3 at 2.56 and 3 at 2.57 Å) and 6 W at 3.45 Å [WSe₆ trigonal prism]", "Te1, Te2, Te3 and Te4": "3 W at 2.71 Å", "Se1 and Se2": "3 W at 2.56 to 2.57 Å"}, "lowest_mixture_of_other_formulas": [{"formula": "WTe2", "space_group": "Pmn2_1", "share_of_atoms": 0.667, "formation_energy_eV_per_atom": -0.115, "structure_is_from": "the Materials Project"}, {"formula": "WSe2", "space_group": "P6_3/mmc", "share_of_atoms": 0.333, "formation_energy_eV_per_atom": -0.614, "structure_is_from": "the Materials Project"}], "energy_above_that_mixture_meV_per_atom": 61}, "structure": {"cell": {"a": 3.451, "c": 21.485}, "sites": [["W", "1a", 0, 0, 0], ["W", "1a", 0, 0, 0.348], ["W", "1b", "1/3", "2/3", 0.6652], ["Te", "1a", 0, 0, 0.5798], ["Te", "1a", 0, 0, 0.7506], ["Te", "1b", "1/3", "2/3", 0.0853], ["Te", "1b", "1/3", "2/3", 0.9146], ["Se", "1b", "1/3", "2/3", 0.2729], ["Se", "1b", "1/3", "2/3", 0.4232]], "relaxed_in": "r²SCAN+rVV10", "before_relaxation": {"source": "a calculated one from the Alexandria database", "space_group": "P3m1", "cell": {"a": 3.474, "c": 22.87}, "sites": [["W", "1a", 0, 0, 0], ["W", "1a", 0, 0, 0.3525], ["W", "1b", "1/3", "2/3", 0.6704], ["Te", "1a", 0, 0, 0.5895], ["Te", "1a", 0, 0, 0.7514], ["Te", "1b", "1/3", "2/3", 0.0809], ["Te", "1b", "1/3", "2/3", 0.919], ["Se", "1b", "1/3", "2/3", 0.2813], ["Se", "1b", "1/3", "2/3", 0.4238]]}}, "notes_on_the_results": {"notes": ["With a gap as narrow as this crystal's, r²SCAN+rVV10 can put the wrong valley lowest, as it does in Ge.", "In a separate calculation of its elastic constants at 0 K, a strain lowered the structure's energy, so it came out mechanically unstable. These values are for it undistorted.", "Through their 6 Te, W1 and W3 each share edges with 6 W. Through its 6 Se, W2 shares edges with 6 W.", "The strongest bonds, judged by their lengths, form layers, and the shortest contact between those is Te–Se at 3.91 Å.", "Another structure of this formula, one from the Materials Project in space group P-6m2, lies 1 meV per atom above the crystal, which counts as a tie, and has nearly the same volume.", "No moments survive from a start with parallel spins.", "The band gap is direct, at H. The conduction bands are as low at K, to within 0.01 eV.", "In r²SCAN+rVV10, a gap as narrow as this crystal's is often half the real one, or less."]}, "run_times": {"relaxation_and_ground_state": ["The learned potential PET-MAD, first guess at the structure, which DFT may not use (9 atoms): 9 s on 4 vCPUs (Intel Xeon).", "Our DFT code, r²SCAN+rVV10 single point, 3 runs (9 atoms): from 14 s (98 k-points) to 25 s (49 k-points, spin-polarised) on 4 vCPUs (AMD EPYC), summing to 63 s.", "Our DFT code, r²SCAN+rVV10 relaxation, 3 runs (9 atoms): from 7 s (144 k-points, 2 steps) to 15 s (144 k-points, 7 steps) on 16 vCPUs (AMD EPYC), summing to 33 s.", "Our DFT code, r²SCAN+rVV10 single point with band energies (9 atoms, 144 k-points, bands at 78 k-points): 21 s on 16 vCPUs (AMD EPYC).", "Our DFT code, r²SCAN+rVV10 single point with band energies (9 atoms, 144 k-points, bands at 14 k-points): 24 s on 4 vCPUs (AMD EPYC).", "Our DFT code, r²SCAN+rVV10+SOC single point with band energies, 2 runs (9 atoms, 98 k-points): 17 s (bands at 11 k-points) and 19 s (with a search for the band edges over many further k-points) on 16 vCPUs (AMD EPYC).", "Together these used 30 vCPU-minutes."]}}